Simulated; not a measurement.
{"series": "The ions of WCl₄₋ₙ(NH2)ₙ, in the gas", "what_changes": "the number of Cl ligands that NH2 replaces, n", "about": "These values are gathered from the members' own records, and the series may have further members that aren't given here. A pair of members is compared in the methods that have both. The methods disagree on it if two put it in opposite orders, each by more than any stated margin, and it's otherwise too close to tell if one is within that margin. Signs are counted likewise. A percentage is null where the mean size is within the margin. Agreement between methods doesn't show that they're right.", "quantities": [{"quantity": "the vertical ionisation energy, in eV", "methods_and_checks": ["Single points in PySCF, in a triple-zeta basis with diffuse functions (quadruple zeta for CCSD(T)), on ωB97X-D3(BJ) structures, with a shared spin–orbit shift and, unless the value is vertical, zero-point energy. A member may never have been made. The check that follows covers only the members that are marked as within it. On 24 measured vertical ionisation energies of transition metals' compounds (d⁰ and d¹⁰ halides and oxides, metallocenes and two carbonyls), ωB97M-V is off by a mean of 0.22 eV (2.3%), which passes the limit of 5% that was set beforehand, as do its trends."], "members": [{"member": "WCl4", "ωB97M-V": 8.52, "PBE0-D3(BJ)": 8.37, "r²SCAN-D4": 8.2, "B2GP-PLYP-D3(BJ)": 8.2, "CCSD(T)": 8.32}, {"member": "WCl3(NH2)", "ωB97M-V": 7.88, "PBE0-D3(BJ)": 7.73, "r²SCAN-D4": 7.55, "B2GP-PLYP-D3(BJ)": 7.56, "CCSD(T)": 7.67}], "agreement": {"margin": 0.05, "all methods": {"on_each_member's_sign": {"agree": 2, "disagree": 0}, "on_each_pair's_order": {"agree": 1, "disagree": 0}}, "PBE0-D3(BJ) against ωB97M-V": {"on_each_member's_sign": {"agree": 2, "disagree": 0}, "on_each_pair's_order": {"agree": 1, "disagree": 0}, "mean_difference": -0.15, "mean_absolute_difference_as_percent_of_the_mean_size": 1.8, "mean_absolute_difference_in_changes_between_members_as_percent_of_their_mean_size": 0.0}, "r²SCAN-D4 against ωB97M-V": {"on_each_member's_sign": {"agree": 2, "disagree": 0}, "on_each_pair's_order": {"agree": 1, "disagree": 0}, "mean_difference": -0.325, "mean_absolute_difference_as_percent_of_the_mean_size": 4.0, "mean_absolute_difference_in_changes_between_members_as_percent_of_their_mean_size": 1.6}, "B2GP-PLYP-D3(BJ) against ωB97M-V": {"on_each_member's_sign": {"agree": 2, "disagree": 0}, "on_each_pair's_order": {"agree": 1, "disagree": 0}, "mean_difference": -0.32, "mean_absolute_difference_as_percent_of_the_mean_size": 3.9, "mean_absolute_difference_in_changes_between_members_as_percent_of_their_mean_size": 0.0}, "CCSD(T) against ωB97M-V": {"on_each_member's_sign": {"agree": 2, "disagree": 0}, "on_each_pair's_order": {"agree": 1, "disagree": 0}, "mean_difference": -0.205, "mean_absolute_difference_as_percent_of_the_mean_size": 2.5, "mean_absolute_difference_in_changes_between_members_as_percent_of_their_mean_size": 1.6}}}, {"quantity": "the adiabatic ionisation energy, in eV", "methods_and_checks": ["Single points in PySCF, in a triple-zeta basis with diffuse functions (quadruple zeta for CCSD(T)), on ωB97X-D3(BJ) structures, with a shared spin–orbit shift and, unless the value is vertical, zero-point energy. A member may never have been made. Each ion has the lowest form that any start reached. Other isomers weren't searched for, and may lie lower. The check that follows covers only the members that are marked as within it. On 23 measured adiabatic ionisation energies of transition metals' compounds (small oxides, carbonyls, Cp compounds and three monofluorides), ωB97M-V is off by a mean of 0.22 eV (2.9%), which passes the limit of 5% that was set beforehand, as do its trends."], "members": [{"member": "WCl4", "ωB97M-V": 8.25, "PBE0-D3(BJ)": 8.09, "r²SCAN-D4": 7.96, "B2GP-PLYP-D3(BJ)": 7.98, "CCSD(T)": 8.13}, {"member": "WCl3(NH2)", "ωB97M-V": 7.47, "PBE0-D3(BJ)": 7.3, "r²SCAN-D4": 7.17, "B2GP-PLYP-D3(BJ)": 7.22, "CCSD(T)": 7.36}], "agreement": {"margin": 0.05, "all methods": {"on_each_member's_sign": {"agree": 2, "disagree": 0}, "on_each_pair's_order": {"agree": 1, "disagree": 0}}, "PBE0-D3(BJ) against ωB97M-V": {"on_each_member's_sign": {"agree": 2, "disagree": 0}, "on_each_pair's_order": {"agree": 1, "disagree": 0}, "mean_difference": -0.165, "mean_absolute_difference_as_percent_of_the_mean_size": 2.1, "mean_absolute_difference_in_changes_between_members_as_percent_of_their_mean_size": 1.3}, "r²SCAN-D4 against ωB97M-V": {"on_each_member's_sign": {"agree": 2, "disagree": 0}, "on_each_pair's_order": {"agree": 1, "disagree": 0}, "mean_difference": -0.295, "mean_absolute_difference_as_percent_of_the_mean_size": 3.8, "mean_absolute_difference_in_changes_between_members_as_percent_of_their_mean_size": 1.3}, "B2GP-PLYP-D3(BJ) against ωB97M-V": {"on_each_member's_sign": {"agree": 2, "disagree": 0}, "on_each_pair's_order": {"agree": 1, "disagree": 0}, "mean_difference": -0.26, "mean_absolute_difference_as_percent_of_the_mean_size": 3.3, "mean_absolute_difference_in_changes_between_members_as_percent_of_their_mean_size": 2.6}, "CCSD(T) against ωB97M-V": {"on_each_member's_sign": {"agree": 2, "disagree": 0}, "on_each_pair's_order": {"agree": 1, "disagree": 0}, "mean_difference": -0.115, "mean_absolute_difference_as_percent_of_the_mean_size": 1.5, "mean_absolute_difference_in_changes_between_members_as_percent_of_their_mean_size": 1.3}}}, {"quantity": "the adiabatic electron affinity, in eV", "methods_and_checks": ["Single points in PySCF, in a triple-zeta basis with diffuse functions (quadruple zeta for CCSD(T)), on ωB97X-D3(BJ) structures, with a shared spin–orbit shift and, unless the value is vertical, zero-point energy. A member may never have been made. Each ion has the lowest form that any start reached. Other isomers weren't searched for, and may lie lower. The check that follows covers only the members that are marked as within it. On 36 measured adiabatic electron affinities of transition metals' compounds (mostly oxides and carbonyls, with only two halides), ωB97M-V is off by a mean of 0.20 eV (9.8%), which passes the limit of 12% that was set beforehand, as do its trends."], "members": [{"member": "WCl4", "ωB97M-V": 2.3, "PBE0-D3(BJ)": 2.12, "r²SCAN-D4": 1.97, "B2GP-PLYP-D3(BJ)": 2.1, "CCSD(T)": 2.26}, {"member": "WCl3(NH2)", "ωB97M-V": 2.01, "PBE0-D3(BJ)": 1.86, "r²SCAN-D4": 1.78, "B2GP-PLYP-D3(BJ)": 1.85, "CCSD(T)": 2.01}], "agreement": {"margin": 0.05, "all methods": {"on_each_member's_sign": {"agree": 2, "disagree": 0}, "on_each_pair's_order": {"agree": 1, "disagree": 0}}, "PBE0-D3(BJ) against ωB97M-V": {"on_each_member's_sign": {"agree": 2, "disagree": 0}, "on_each_pair's_order": {"agree": 1, "disagree": 0}, "mean_difference": -0.165, "mean_absolute_difference_as_percent_of_the_mean_size": 7.7, "mean_absolute_difference_in_changes_between_members_as_percent_of_their_mean_size": 10.3}, "r²SCAN-D4 against ωB97M-V": {"on_each_member's_sign": {"agree": 2, "disagree": 0}, "on_each_pair's_order": {"agree": 1, "disagree": 0}, "mean_difference": -0.28, "mean_absolute_difference_as_percent_of_the_mean_size": 13.0, "mean_absolute_difference_in_changes_between_members_as_percent_of_their_mean_size": 34.5}, "B2GP-PLYP-D3(BJ) against ωB97M-V": {"on_each_member's_sign": {"agree": 2, "disagree": 0}, "on_each_pair's_order": {"agree": 1, "disagree": 0}, "mean_difference": -0.18, "mean_absolute_difference_as_percent_of_the_mean_size": 8.4, "mean_absolute_difference_in_changes_between_members_as_percent_of_their_mean_size": 13.8}, "CCSD(T) against ωB97M-V": {"on_each_member's_sign": {"agree": 2, "disagree": 0}, "on_each_pair's_order": {"agree": 1, "disagree": 0}, "mean_difference": -0.02, "mean_absolute_difference_as_percent_of_the_mean_size": 0.9, "mean_absolute_difference_in_changes_between_members_as_percent_of_their_mean_size": 13.8}}}, {"quantity": "the peak of the total cross section for ionisation by electrons, in Å²", "methods_and_checks": ["The binary-encounter-Bethe (BEB) model, on PySCF's Hartree–Fock orbitals with its threshold moved to DFT's ionisation energy, or on G₀W₀'s levels from ωB97X-D3(BJ). Both have core potentials beyond Ne. On 1 measured peak cross section of a transition metal's compound, BEB on Hartree–Fock's levels is off by 0.30 Å² (2.0%), but that is too few to judge."], "members": [{"member": "WCl4", "BEB on Hartree–Fock's levels": 16.0, "BEB on G₀W₀'s levels": 18.6}, {"member": "WCl3(NH2)", "BEB on Hartree–Fock's levels": 15.8, "BEB on G₀W₀'s levels": 18.7}], "agreement": {"BEB on G₀W₀'s levels against BEB on Hartree–Fock's levels": {"on_each_member's_sign": {"agree": 2, "disagree": 0}, "on_each_pair's_order": {"agree": 0, "disagree": 1}, "mean_difference": 2.75, "mean_absolute_difference_as_percent_of_the_mean_size": 17.3, "mean_absolute_difference_in_changes_between_members_as_percent_of_their_mean_size": 150.0}}}, {"quantity": "the mean static electronic polarisability, in Å³", "methods_and_checks": ["ωB97M-V without its VV10 term, in PySCF, with all electrons in x2c-TZVPPall and diffuse functions. The polarisability is the electronic part alone, from the dipole in small static fields. The check that follows covers only the members that are marked as within it. On 16 measured polarisabilities (of hydrides, halides, three metallocenes and OsO4), ωB97M-V is off by a mean of 0.31 Å³ (3.6%), which passes the limit of 6% that was set beforehand, as do its trends."], "members": [{"member": "WCl4", "ωB97M-V": 15.3}, {"member": "WCl3(NH2)", "ωB97M-V": 14.3}]}]}